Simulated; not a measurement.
{"formula": "Rb4TeSe", "space_group": "P4/mmm", "property": "orbital make-up of the electronic states", "method": {"name": "r²SCAN+rVV10, with Löwdin's projections of the states", "program": "our DFT code", "known_error": "In our tests on 61 crystals, our DFT code and VASP agreed within 0.05 eV on a centre and 1 point on a share nine times in ten, but another choice of orbitals often changes a share by 10 to 60% of itself, and typically moves a centre by 0.1 eV, or by 0.3 for an early metal's d and 0.7 for a metal's p."}, "notes": ["Our DFT code projects the states on free atoms' orbitals, made orthogonal by Löwdin's method, and our own script averages over energy, so counts and shares are approximate.", "A shell's centre is the mean energy of the middle 80% of its filled states, over all its element's atoms, and its marks are the means around their 10% and 90% points. Its count includes its share of the bonds, so a formally empty shell has one too.", "Energies are from the valence-band top, and states are counted down to −17 eV. A shell may have gaps between its marks, so its centre is a mean and needn't be a level. Weight in a distant band can pull a mark far out, and the centre too.", "The shares of the highest filled and the lowest empty state are means over any states that are degenerate with them. Those within 0.3 eV can differ, since a flatter band nearby can outweigh that state.", "These states are calculated without spin–orbit coupling, which would split Rb 4p, Se 4p and Te 5p.", "The remaining notes are on the crystal's structure and ground state.", "The gap in r²SCAN+rVV10 is typically 20 to 30% too narrow, by our tests.", "With spin–orbit coupling a gap in r²SCAN+rVV10 is usually too narrow, so it needn't be nearer the real one than the gap without."], "caution": "Some of these results are doubtful; see the notes after them.", "values": {"filled_shells": {"Rb 4p": {"electrons_per_atom": 6.0, "centre_eV": -10.85, "lower_mark_eV": -11.1, "upper_mark_eV": -10.6}, "Te 5s": {"electrons_per_atom": 1.8, "centre_eV": -8.63, "lower_mark_eV": -9.3, "upper_mark_eV": -8.6}, "Te 5p": {"electrons_per_atom": 5.4, "centre_eV": -0.29, "lower_mark_eV": -0.6, "upper_mark_eV": -0.1}, "Se 4p": {"electrons_per_atom": 5.4, "centre_eV": -0.28, "lower_mark_eV": -0.6, "upper_mark_eV": -0.1}}, "shares_within_0.3_eV_of_the_valence_band_top_percent": {"Se 4p": 48, "Te 5p": 46, "the rest": 6}, "shares_within_0.3_eV_of_the_conduction_band_bottom_percent": {"Te 5s": 8, "Te 5p": 3, "Se 4p": 2, "the rest": 87}, "shares_of_the_highest_filled_state_percent": {"Se 4p": 96, "the rest": 4}, "shares_of_the_lowest_empty_state_percent": {"Te 5s": 9, "the rest": 91}}, "structure": {"cell": {"a": 5.806, "c": 8.261}, "sites": [["Rb", "4i", 0, 0.5, 0.2628], ["Te", "1a", 0, 0, 0], ["Se", "1d", 0.5, 0.5, 0.5]], "relaxed_in": "r²SCAN+rVV10", "starting_structure": "a calculated one from the Open Quantum Materials Database"}, "ground_state": {"method": "r²SCAN+rVV10", "program": "our DFT code", "energy_above_hull_meV_per_atom": 13, "magnetic_order": "none"}, "repeats": [{"of": "the analysis of the shells", "report": ["Our own script projected VASP's r²SCAN+rVV10 states of our DFT code's structure on free atoms' orbitals, made orthogonal by Löwdin's method, so counts and shares are approximate.", "Filled states per atom, of the shells that this analysis covers, with their centre, and in brackets their mean energies around the 10% and the 90% mark: Rb 4p, 6.0 electrons at −10.86 eV (−11.13 to −10.62); Te 5s, 1.8 electrons at −8.62 eV (−9.33 to −8.57); Te 5p, 5.3 electrons at −0.28 eV (−0.63 to −0.07); Se 4p, 5.4 electrons at −0.28 eV (−0.60 to −0.07).", "Energies are from the valence-band top, and states are counted down to −17 eV. A shell may have gaps between its marks, and a little weight in a distant band can pull either one far out.", "The highest energy at which Rb 4p holds most of the states is −10.60 eV, and the next band begins 0.40 eV above that."]}, {"of": "the analysis of the band edges", "report": ["Our own script projected VASP's r²SCAN+rVV10 states of our DFT code's structure on free atoms' orbitals, made orthogonal by Löwdin's method, so counts and shares are approximate.", "States within 0.3 eV of the valence-band top: 49% Se 4p, 45% Te 5p and 6% in other orbitals. The highest filled state itself is 96% Se 4p and 4% in other orbitals.", "States within 0.3 eV of the conduction-band bottom: 9% Te 5s, 3% Te 5p, 2% Se 4p and 87% in other orbitals. The lowest empty state itself is 9% Te 5s and 91% in other orbitals.", "The analysis covers only Te 5s, Te 5p and Se 4p, so any other shell, such as the s of Rb, counts among the other orbitals, however large its part."]}], "notes_on_the_results": {"notes": ["The highest energy at which Rb 4p holds most of the states is −10.57 eV, and the next band begins 0.35 eV above that.", "The rest of the states lies in shells that aren't named, such as most elements' outer s, or in no orbital, as between the atoms. At the conduction-band bottom it is so large that the named shells are a poor description. Most metals' empty p shells aren't projected on, so their neighbours' counts and shares take in part of that weight."]}, "run_times": {"this_property": ["Our DFT code, r²SCAN+rVV10 single point with density of states (6 atoms, 75 k-points, 700-point k-mesh for the density of states): 6 s on 16 vCPUs (AMD EPYC)."]}}